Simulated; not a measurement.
{"formula": "BiCuOSe", "space_group": "P4/nmm", "property": "point defect", "of": {"defect": "Cu vacancy"}, "method": {"name": "r²SCAN supercell at one k-point, searched from several starting structures in PBEsol, corrected for its size, and set against HSE06's band edges", "program": "VASP 6.6.1, with our DFT code for the band edges and the permittivity, and pydefect 0.10.1 for the correction"}, "notes": ["Charges from +1 to −1 were calculated, in a supercell of 64 atoms whose images lie 11.1 Å apart. There, at one mean-value k-point, away from Γ, VASP relaxed seven defect structures with PBEsol, and then, with r²SCAN, the best at each charge that the defect held. A relaxation stops, often at its first step in the second functional, once it is predicted to gain under 4 meV more in the first or 8 meV in the second, and that gain is counted. One that runs out of steps may have up to 50 meV left. The size correction (after Kumagai and Oba) uses a static permittivity of 40 to 136 by axis.", "The remaining notes are on the crystal's structure and ground state.", "The ground state's two gaps alone don't show whether spin–orbit coupling has inverted the bands.", "r²SCAN puts Cu's and Ag's filled d levels too high, so such a compound's gap is typically 0.6 to 1.1 eV too narrow, and can close.", "With spin–orbit coupling a gap in r²SCAN is usually too narrow, unless the bands are inverted, so it needn't be nearer the real one than the gap without."], "values": {"host_band_gap_eV": 1.13, "stable_charges": [0, -1], "transition_levels": [{"charges": "0/-1", "above_valence_band_eV": 0.0, "below_conduction_band_eV": 1.13, "kind": "shallow acceptor"}], "formation_energy_with_fermi_level_at_valence_band_top_eV": {"0": 0.54, "-1": 0.54}, "formation_energy_with_fermi_level_in_mid_gap_eV": -0.03, "growth_for_these_energies": {"favours_the_defect": "most", "chemical_potentials_from_elements_at_0_K_eV": {"Cu": -0.13}, "in_equilibrium_with": ["solid Cu₃Se₂ from the Materials Project", "solid Bi₂O₂Se from the Materials Project"]}, "opposite_growth": {"chemical_potentials_from_elements_at_0_K_eV": {"Cu": 0.0}, "in_equilibrium_with": ["elemental Cu"], "adds_to_formation_energy_eV": 0.13}}, "structure": {"origin_choice": 2, "cell": {"a": 3.916, "c": 9.035}, "sites": [["Bi", "2c", 0.25, 0.25, 0.3612], ["Cu", "2a", 0.75, 0.25, 0], ["O", "2b", 0.75, 0.25, 0.5], ["Se", "2c", 0.25, 0.25, 0.8276]], "relaxed_in": "r²SCAN", "starting_structure": "a calculated one from the Materials Project"}, "ground_state": {"method": "r²SCAN", "program": "our DFT code", "energy_above_hull_meV_per_atom": 0, "magnetic_order": "none"}, "notes_on_the_results": {"notes": ["Aligned by the mean electrostatic potential, HSE06's valence-band top lies 0.55 eV below r²SCAN's, and its conduction-band bottom 0.05 eV above r²SCAN's, whose gap is 0.54 eV with the supercell's settings. These values leave out spin–orbit coupling, which narrows the ground state's gap by 0.35 eV. Unless it is said below, a deep level stays put while those edges move, so its depth changes by that edge's shift.", "The level (0/−1) is shallow: no deeper state of its hole was found by a search that began in PBEsol, and a hydrogen-like model with a calculated band mass of 0.61 free-electron masses binds it by under 0.01 eV.", "At a charge of −1, its 4 nearest Se (at first 2.50 Å away) move by under 0.05 Å on average, and its 4 nearest Cu (at first 2.77 Å away) move by under 0.05 Å on average.", "O₂ is taken as no richer than at 1000 K and 1 bar, and all else is at 0 K. With the Fermi level less than 0.59 eV below the conduction-band bottom its energy is below zero, so it would form until it had pushed the Fermi level back."], "on_the_method": {"known_error": "This sort of defect wasn't checked systematically, but donors' levels deeper than 0.1 eV were 0.4 eV from measured ones on average, and anion vacancies' 0.6 eV; formation energies were 0.5 eV off for Schottky and Frenkel pairs, nearly all in halides, and a like calculation of neutral oxygen vacancies was 0.8 eV off."}}, "run_times": {"this_property": ["Our DFT code, r²SCAN single point (8 atoms, 64 k-points): 7 s on 4 vCPUs (Intel Xeon).", "Our DFT code, r²SCAN single point (8 atoms, 256 k-points): 6 s on 4 vCPUs (Intel Xeon).", "Our DFT code, HSE06 single point with band energies (8 atoms, 147 k-points, bands at 6 k-points): 1.7 min on 16 vCPUs (Intel Xeon).", "Our DFT code, r²SCAN single point with band energies (8 atoms, 128 k-points, bands at 4 k-points): 8 s on 4 vCPUs (Intel Xeon).", "Our DFT code, r²SCAN DFPT Γ-point phonons, permittivity and Born charges with their ground state (8 atoms, 256 k-points, 1,014-point k-mesh for the density and further k-points of its own for the field's response): 2.1 min on 4 vCPUs (AMD EPYC 9R45).", "Our DFT code, r²SCAN DFPT Γ-point phonons with their ground state (8 atoms, 1,152 k-points): 6 s on one H100 GPU.", "pydefect, finite-size charge corrections, 6 runs: 2 to 3 s each on 4 vCPUs (AMD EPYC), summing to 15 s.", "Its runs, timed or not, include those on the perfect crystal, and any on an element, but not those behind its hull of competing phases."]}}